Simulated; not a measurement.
{"material": "amorphous GeSb₂Te₄", "nominal_atomic_percent": {"Ge": 14.29, "Sb": 28.57, "Te": 57.14}, "how_its_cells_were_made": "A learned potential (a NEP) cooled 6 melts of about 98 atoms (starting temperature 1200 K) at 0.7 to 6.3 K/ps, under 0.3 GPa, and another, PET-MAD, annealed them. VASP, in r²SCAN+rVV10 without spin, then relaxed each glass's atoms and volume at 0 K. The melts were cooled under a load, which was chosen to bring six trial glasses near their measured densities. So fast a quench leaves more disorder than a real glass has, and the composition may really crystallise or unmix.", "cell": "Number 6 of 6. One cell's values scatter about the glass's.", "atoms_in_the_cell": {"Ge": 14, "Sb": 28, "Te": 56}, "structure": {"method": "A learned potential's quench, last relaxed in r²SCAN+rVV10 by our DFT code.", "cubic_cell_side_angstrom": 14.954, "positions_angstrom": {"Ge": [[4.52, 5.07, 12.48], [4.93, 0.94, 14.05], [10.23, 2.2, 9.9], [14.13, 10.39, 4.75], [13.71, 5.91, 3.99], [0.78, 2.21, 6.53], [7.51, 5.71, 14.81], [10.16, 8.41, 10.5], [4.19, 0.94, 8.15], [14.93, 11.38, 0.56], [8.14, 9.6, 14.6], [6.79, 6.44, 12.43], [1.52, 4.33, 9.4], [10.59, 14.13, 11.94]], "Sb": [[6.95, 14.67, 10.23], [4.53, 11.85, 7.62], [12.33, 2.86, 1.97], [13.45, 14.94, 9.5], [0.52, 4.99, 11.91], [7.56, 9.25, 7.05], [6.66, 10.42, 10.78], [3.81, 2.44, 12.09], [5.77, 3.14, 8.46], [8.63, 5.03, 7.7], [2.6, 10.82, 4.34], [4.67, 9.04, 6.84], [4.32, 3.48, 3.88], [11.76, 6.4, 9.79], [10.04, 9.84, 4.01], [9.09, 13.23, 0.88], [10.88, 6.57, 1.14], [1.3, 4.24, 0.92], [2.94, 13.04, 1.36], [4.18, 7.1, 1.1], [6.93, 11.43, 3.93], [0.63, 10.34, 8.23], [7.59, 7.92, 9.66], [12.63, 2.44, 6.33], [1.19, 9.72, 12.04], [13.46, 12.63, 2.48], [11.41, 10.71, 13.15], [6.28, 0.23, 2.58]], "Te": [[11.79, 10.46, 10.39], [12.98, 13.43, 12.95], [6.87, 2.5, 11.03], [0.2, 7.83, 10.24], [1.34, 13.03, 14.0], [14.86, 3.09, 3.21], [2.59, 6.5, 13.69], [1.51, 1.69, 9.1], [8.11, 7.65, 1.62], [3.51, 1.03, 1.34], [3.2, 1.3, 5.64], [13.88, 5.8, 0.24], [13.51, 5.79, 6.71], [9.7, 4.24, 14.95], [1.97, 10.01, 1.56], [4.17, 14.15, 10.4], [11.16, 5.02, 3.57], [5.79, 8.72, 13.39], [7.7, 11.8, 8.39], [4.89, 13.18, 4.72], [13.51, 14.62, 6.7], [9.64, 4.82, 10.71], [12.88, 10.36, 7.11], [4.98, 13.44, 13.15], [4.03, 9.84, 9.79], [12.39, 14.56, 0.55], [6.91, 0.46, 7.5], [10.07, 8.02, 13.12], [12.77, 4.79, 12.82], [8.81, 13.8, 3.81], [10.64, 6.98, 7.14], [12.89, 2.78, 9.42], [0.96, 13.87, 3.25], [6.56, 11.78, 1.12], [7.37, 1.26, 0.03], [4.74, 5.55, 5.78], [1.1, 8.64, 5.52], [10.73, 14.09, 9.33], [11.7, 0.91, 3.82], [6.9, 2.43, 4.19], [14.02, 9.42, 14.01], [5.44, 4.54, 1.05], [9.78, 2.64, 6.61], [12.59, 8.52, 3.5], [1.37, 4.96, 6.8], [0.26, 11.99, 10.59], [1.02, 2.36, 12.99], [7.35, 6.21, 5.26], [2.08, 6.21, 2.81], [8.84, 12.37, 12.79], [10.36, 1.61, 12.62], [3.98, 5.41, 9.82], [1.8, 12.64, 6.99], [10.77, 12.05, 5.57], [4.9, 9.11, 3.83], [10.69, 10.85, 1.39]]}}, "density": {"method": "The volume that VASP's r²SCAN+rVV10 gave after the learned potential's quench.", "known_error": "It was about 4% under the measured density in 32 chalcogenide glasses and films.", "g_per_cm3": 5.75}, "thermal_conductivity": {"method": "Calculated by the harmonic theory of Allen and Feldman, in r²SCAN+rVV10 without spin, by our plane-wave PAW DFT code. That relaxed the cell's atoms again at its volume, to 0.003 eV/Å, and found its force constants by perturbation theory, at 300 eV and Γ. They were interpolated to 4×4×4 wavevectors. The long-ranged forces of the Born charges are left out in this cell, where the filled and empty levels at that k-point, which may be a defect's, lie within 0.5 eV, and the levels there are smeared by 0.05 eV. A mode's diffusivity sums its couplings to the others by the heat flux, and we gave that sum's delta function a Gaussian's standard deviation of 0.28 meV, which is four spacings of the lower half of the modes. The modes have Bose–Einstein statistics, and the structure is frozen at every temperature. Anharmonicity, the long free paths of sound waves, any electrons' heat and a film's interfaces are left out.", "known_error": "It usually reads low, and it failed its check on changes. For about 35 chalcogenide glasses and films at room temperature, it gave a median of about 0.75 of the measured value, and 0.6 to 1.15 for eight in ten. Most bulk selenides read about 0.7, as did Ge₂Sb₂Te₅, the best-measured film, while one laboratory's films and two Te-rich glasses mostly read high. It followed the changes among bulk Ge–Ga–Se glasses, but among like tellurides it did worse than assuming none. Other temperatures are unchecked, and many such glasses soften or crystallise below 600 K.", "at_300_k_w_per_m_k": 0.149, "along_x_y_and_z_at_300_k_w_per_m_k": [0.157, 0.137, 0.154], "by_temperature_w_per_m_k": {"100 K": 0.141, "150 K": 0.146, "200 K": 0.148, "250 K": 0.149, "300 K": 0.149, "400 K": 0.15, "500 K": 0.15, "600 K": 0.15}}, "notes_on_the_results": {"remarks": ["5 of the 6 melts showed Bragg peaks at first, and ended amorphous only when cooled again, faster."]}, "run_times": ["r²SCAN+rVV10 relaxation, perturbation theory and Allen–Feldman sums in our DFT code (98 atoms): 2,730 s on 16 vCPUs (AMD EPYC)."]}